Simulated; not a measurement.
{"formula": "CaMnTi2O6", "space_group": "P4_2mc", "property": "infrared spectrum", "method": {"name": "r²SCAN+U (U = 1.7 eV on Mn and 1.4 eV on Ti), from the harmonic vibrations at Γ and the Born charges, with those charges from Berry phases, and with the electronic permittivity in HSE06", "program": "dft", "known_error": "In our tests of r²SCAN on 200 measured infrared and Raman lines of 41 crystals, half of the frequencies were within 1.6% and nine in ten within 7%, soft ones worst, but no intensity was compared with a measurement; none of those tests was on a magnet."}, "notes": ["In our tests HSE06's electronic permittivity was 5% below the measured one in MnO, and 7 to 25% below PBEsol+U's in four oxides.", "By symmetry, the optical modes are 18B1 + 10B2, seen in Raman spectra alone; 17A1 + 31E, seen in both Raman and infrared spectra; and 10A2, seen in neither.", "Only a few kinds of bond are examined in naming a mode's motion, so it may also stretch others.", "The lines are at their harmonic, transverse frequencies. Stability away from Γ wasn't calculated. Intensities are areas, averaged over directions and for a mole of the formula as it's written. A relative one has the largest as 100, and is null where symmetry forbids the line. Brackets give the direction of the field that is absorbed. Only the main shares of the kinetic energy are given.", "The remaining notes are on the crystal's structure and ground state.", "The measured crystal that matches it was made under high pressure, and may be only metastable at normal pressure.", "In our tests on oxides of divalent Mn or Ni, the gap in r²SCAN with a U was mostly too narrow, by up to 1.8 eV.", "r²SCAN+U can choose the wrong magnetic order, or give one to a crystal that really has none."], "structure": {"cell": {"a": 7.526, "c": 7.628}, "sites": [["Ca", "2a", 0, 0, 0], ["Ca", "2b", 0.5, 0.5, 0.0525], ["Mn", "2c", 0, 0.5, 0.0225], ["Mn", "2c", 0, 0.5, 0.5809], ["Ti", "8f", 0.245, 0.2574, 0.285], ["O", "4d", 0.1943, 0, 0.7371], ["O", "4d", 0.2977, 0, 0.3314], ["O", "4e", 0.2093, 0.5, 0.2023], ["O", "4e", 0.3052, 0.5, 0.8063], ["O", "8f", 0.1975, 0.3026, 0.5208]], "relaxed_in": "r²SCAN+U (U = 1.7 eV on Mn and 1.4 eV on Ti)", "starting_structure": "a measured one from the Crystallography Open Database"}, "values": {"infrared_active_lines": 48, "strongest_line_cm-1": 185, "its_intensity_km_per_mol": 3572, "total_intensity_km_per_mol": 16951, "highest_polar_longitudinal_frequency_cm-1": 793, "lines": [{"frequency_cm-1": 89, "symmetry": "E (⊥ c)", "relative_intensity": 6, "raman_active": true, "kinetic_energy": "Ca 46%, Mn 23%, O 19%"}, {"frequency_cm-1": 102, "symmetry": "A1 (∥ c)", "relative_intensity": 7, "raman_active": true, "kinetic_energy": "Mn 83%"}, {"frequency_cm-1": 106, "symmetry": "B1", "relative_intensity": null, "raman_active": true, "kinetic_energy": "Mn 93%"}, {"frequency_cm-1": 109, "symmetry": "E (⊥ c)", "relative_intensity": 38, "raman_active": true, "kinetic_energy": "Mn 48%, O 23%"}, {"frequency_cm-1": 126, "symmetry": "B2", "relative_intensity": null, "raman_active": true, "kinetic_energy": "Ti 68%, O 32%"}, {"frequency_cm-1": 131, "symmetry": "A2", "relative_intensity": null, "raman_active": false, "kinetic_energy": "Ti 95%"}, {"frequency_cm-1": 132, "symmetry": "E (⊥ c)", "relative_intensity": 0, "raman_active": true, "kinetic_energy": "Ca 57%, O 22%, Mn 21%"}, {"frequency_cm-1": 141, "symmetry": "B2", "relative_intensity": null, "raman_active": true, "kinetic_energy": "Ti 77%, O 23%"}, {"frequency_cm-1": 141, "symmetry": "E (⊥ c)", "relative_intensity": 7, "raman_active": true, "kinetic_energy": "Ti 69%, Ca 15%"}, {"frequency_cm-1": 153, "symmetry": "E (⊥ c)", "relative_intensity": 0, "raman_active": true, "kinetic_energy": "Mn 65%, Ca 25%"}, {"frequency_cm-1": 160, "symmetry": "E (⊥ c)", "relative_intensity": 4, "raman_active": true, "kinetic_energy": "Ti 58%, O 30%"}, {"frequency_cm-1": 166, "symmetry": "A1 (∥ c)", "relative_intensity": 0, "raman_active": true, "kinetic_energy": "Mn 65%"}, {"frequency_cm-1": 167, "symmetry": "A2", "relative_intensity": null, "raman_active": false, "kinetic_energy": "Ti 96%"}, {"frequency_cm-1": 173, "symmetry": "E (⊥ c)", "relative_intensity": 58, "raman_active": true, "kinetic_energy": "Mn 39%, O 23%, Ti 22%"}, {"frequency_cm-1": 175, "symmetry": "B1", "relative_intensity": null, "raman_active": true, "kinetic_energy": "Mn 40%, O 38%, Ca 17%"}, {"frequency_cm-1": 185, "symmetry": "E (⊥ c)", "relative_intensity": 100, "raman_active": true, "kinetic_energy": "O 36%, Ca 36%, Ti 22%"}, {"frequency_cm-1": 186, "symmetry": "B1", "relative_intensity": null, "raman_active": true, "kinetic_energy": "Ca 51%, O 18%, Ti 18%"}, {"frequency_cm-1": 188, "symmetry": "B2", "relative_intensity": null, "raman_active": true, "kinetic_energy": "Ti 64%, O 36%", "motion": "stretches Ti–O"}, {"frequency_cm-1": 192, "symmetry": "E (⊥ c)", "relative_intensity": 7, "raman_active": true, "kinetic_energy": "Mn 42%, Ti 25%, Ca 22%"}, {"frequency_cm-1": 197, "symmetry": "E (⊥ c)", "relative_intensity": 17, "raman_active": true, "kinetic_energy": "Ti 34%, Mn 34%, Ca 18%"}, {"frequency_cm-1": 202, "symmetry": "B2", "relative_intensity": null, "raman_active": true, "kinetic_energy": "Ti 86%", "motion": "stretches Ti–O"}, {"frequency_cm-1": 207, "symmetry": "A1 (∥ c)", "relative_intensity": 3, "raman_active": true, "kinetic_energy": "Ca 58%, O 34%"}, {"frequency_cm-1": 218, "symmetry": "E (⊥ c)", "relative_intensity": 6, "raman_active": true, "kinetic_energy": "Ca 46%, O 36%"}, {"frequency_cm-1": 223, "symmetry": "B1", "relative_intensity": null, "raman_active": true, "kinetic_energy": "O 78%, Mn 20%"}, {"frequency_cm-1": 232, "symmetry": "E (⊥ c)", "relative_intensity": 2, "raman_active": true, "kinetic_energy": "O 72%"}, {"frequency_cm-1": 235, "symmetry": "A1 (∥ c)", "relative_intensity": 10, "raman_active": true, "kinetic_energy": "O 54%, Ca 36%"}, {"frequency_cm-1": 246, "symmetry": "A1 (∥ c)", "relative_intensity": 12, "raman_active": true, "kinetic_energy": "Ca 56%, O 35%"}, {"frequency_cm-1": 251, "symmetry": "A2", "relative_intensity": null, "raman_active": false, "kinetic_energy": "O 88%", "motion": "stretches Ti–O"}, {"frequency_cm-1": 256, "symmetry": "E (⊥ c)", "relative_intensity": 0, "raman_active": true, "kinetic_energy": "O 76%"}, {"frequency_cm-1": 261, "symmetry": "A1 (∥ c)", "relative_intensity": 8, "raman_active": true, "kinetic_energy": "O 57%, Ti 37%"}, {"frequency_cm-1": 263, "symmetry": "B1", "relative_intensity": null, "raman_active": true, "kinetic_energy": "O 76%"}, {"frequency_cm-1": 268, "symmetry": "E (⊥ c)", "relative_intensity": 2, "raman_active": true, "kinetic_energy": "O 57%, Ca 24%, Ti 17%"}, {"frequency_cm-1": 272, "symmetry": "B1", "relative_intensity": null, "raman_active": true, "kinetic_energy": "Ca 49%, O 36%"}, {"frequency_cm-1": 276, "symmetry": "B1", "relative_intensity": null, "raman_active": true, "kinetic_energy": "Ca 44%, O 36%, Ti 18%"}, {"frequency_cm-1": 276, "symmetry": "A2", "relative_intensity": null, "raman_active": false, "kinetic_energy": "O 99%"}, {"frequency_cm-1": 282, "symmetry": "A1 (∥ c)", "relative_intensity": 54, "raman_active": true, "kinetic_energy": "O 63%, Ti 35%"}, {"frequency_cm-1": 297, "symmetry": "E (⊥ c)", "relative_intensity": 3, "raman_active": true, "kinetic_energy": "O 76%"}, {"frequency_cm-1": 301, "symmetry": "B1", "relative_intensity": null, "raman_active": true, "kinetic_energy": "O 80%, Ti 16%"}, {"frequency_cm-1": 312, "symmetry": "E (⊥ c)", "relative_intensity": 2, "raman_active": true, "kinetic_energy": "O 75%"}, {"frequency_cm-1": 328, "symmetry": "E (⊥ c)", "relative_intensity": 25, "raman_active": true, "kinetic_energy": "O 71%"}, {"frequency_cm-1": 328, "symmetry": "A1 (∥ c)", "relative_intensity": 3, "raman_active": true, "kinetic_energy": "O 78%"}, {"frequency_cm-1": 335, "symmetry": "A1 (∥ c)", "relative_intensity": 4, "raman_active": true, "kinetic_energy": "O 95%"}, {"frequency_cm-1": 335, "symmetry": "B1", "relative_intensity": null, "raman_active": true, "kinetic_energy": "O 49%, Ti 44%"}, {"frequency_cm-1": 343, "symmetry": "E (⊥ c)", "relative_intensity": 1, "raman_active": true, "kinetic_energy": "O 78%"}, {"frequency_cm-1": 344, "symmetry": "B2", "relative_intensity": null, "raman_active": true, "kinetic_energy": "O 99%"}, {"frequency_cm-1": 345, "symmetry": "A2", "relative_intensity": null, "raman_active": false, "kinetic_energy": "Ti 67%, O 33%", "motion": "stretches Ti–O"}, {"frequency_cm-1": 347, "symmetry": "B1", "relative_intensity": null, "raman_active": true, "kinetic_energy": "O 62%, Ti 25%"}, {"frequency_cm-1": 353, "symmetry": "A1 (∥ c)", "relative_intensity": 16, "raman_active": true, "kinetic_energy": "O 91%"}, {"frequency_cm-1": 357, "symmetry": "E (⊥ c)", "relative_intensity": 0, "raman_active": true, "kinetic_energy": "O 84%"}, {"frequency_cm-1": 371, "symmetry": "E (⊥ c)", "relative_intensity": 0, "raman_active": true, "kinetic_energy": "O 87%"}, {"frequency_cm-1": 374, "symmetry": "B1", "relative_intensity": null, "raman_active": true, "kinetic_energy": "O 89%"}, {"frequency_cm-1": 378, "symmetry": "A1 (∥ c)", "relative_intensity": 0, "raman_active": true, "kinetic_energy": "O 92%"}, {"frequency_cm-1": 405, "symmetry": "E (⊥ c)", "relative_intensity": 1, "raman_active": true, "kinetic_energy": "O 83%"}, {"frequency_cm-1": 413, "symmetry": "A1 (∥ c)", "relative_intensity": 0, "raman_active": true, "kinetic_energy": "O 59%, Ti 24%, Mn 16%"}, {"frequency_cm-1": 417, "symmetry": "E (⊥ c)", "relative_intensity": 5, "raman_active": true, "kinetic_energy": "O 54%, Ti 42%", "motion": "stretches Ti–O"}, {"frequency_cm-1": 432, "symmetry": "B1", "relative_intensity": null, "raman_active": true, "kinetic_energy": "O 95%"}, {"frequency_cm-1": 433, "symmetry": "A2", "relative_intensity": null, "raman_active": false, "kinetic_energy": "O 100%", "motion": "stretches Ti–O"}, {"frequency_cm-1": 436, "symmetry": "E (⊥ c)", "relative_intensity": 7, "raman_active": true, "kinetic_energy": "Ti 54%, O 42%", "motion": "stretches Ti–O"}, {"frequency_cm-1": 442, "symmetry": "B2", "relative_intensity": null, "raman_active": true, "kinetic_energy": "O 100%", "motion": "stretches Ti–O"}, {"frequency_cm-1": 468, "symmetry": "A1 (∥ c)", "relative_intensity": 2, "raman_active": true, "kinetic_energy": "Ti 51%, O 46%"}, {"frequency_cm-1": 468, "symmetry": "E (⊥ c)", "relative_intensity": 2, "raman_active": true, "kinetic_energy": "O 96%"}, {"frequency_cm-1": 470, "symmetry": "B2", "relative_intensity": null, "raman_active": true, "kinetic_energy": "O 99%", "motion": "stretches Ti–O"}, {"frequency_cm-1": 471, "symmetry": "B1", "relative_intensity": null, "raman_active": true, "kinetic_energy": "O 98%"}, {"frequency_cm-1": 477, "symmetry": "E (⊥ c)", "relative_intensity": 1, "raman_active": true, "kinetic_energy": "O 62%, Ti 36%", "motion": "stretches Ti–O"}, {"frequency_cm-1": 483, "symmetry": "B2", "relative_intensity": null, "raman_active": true, "kinetic_energy": "O 97%", "motion": "stretches Ti–O"}, {"frequency_cm-1": 487, "symmetry": "A2", "relative_intensity": null, "raman_active": false, "kinetic_energy": "O 99%", "motion": "stretches Ti–O"}, {"frequency_cm-1": 494, "symmetry": "A1 (∥ c)", "relative_intensity": 0, "raman_active": true, "kinetic_energy": "O 97%"}, {"frequency_cm-1": 497, "symmetry": "B1", "relative_intensity": null, "raman_active": true, "kinetic_energy": "O 93%"}, {"frequency_cm-1": 505, "symmetry": "B2", "relative_intensity": null, "raman_active": true, "kinetic_energy": "O 99%", "motion": "stretches Ti–O"}, {"frequency_cm-1": 509, "symmetry": "E (⊥ c)", "relative_intensity": 0, "raman_active": true, "kinetic_energy": "O 65%, Ti 30%", "motion": "stretches Ti–O"}, {"frequency_cm-1": 510, "symmetry": "A2", "relative_intensity": null, "raman_active": false, "kinetic_energy": "O 99%", "motion": "stretches Ti–O"}, {"frequency_cm-1": 518, "symmetry": "B1", "relative_intensity": null, "raman_active": true, "kinetic_energy": "Ti 60%, O 32%"}, {"frequency_cm-1": 520, "symmetry": "E (⊥ c)", "relative_intensity": 21, "raman_active": true, "kinetic_energy": "O 99%", "motion": "stretches Ti–O"}, {"frequency_cm-1": 525, "symmetry": "E (⊥ c)", "relative_intensity": 8, "raman_active": true, "kinetic_energy": "O 98%", "motion": "stretches Ti–O"}, {"frequency_cm-1": 528, "symmetry": "A1 (∥ c)", "relative_intensity": 0, "raman_active": true, "kinetic_energy": "O 100%"}, {"frequency_cm-1": 539, "symmetry": "B1", "relative_intensity": null, "raman_active": true, "kinetic_energy": "O 66%, Ti 31%"}, {"frequency_cm-1": 561, "symmetry": "A2", "relative_intensity": null, "raman_active": false, "kinetic_energy": "O 75%, Ti 25%", "motion": "stretches Ti–O"}, {"frequency_cm-1": 565, "symmetry": "A1 (∥ c)", "relative_intensity": 20, "raman_active": true, "kinetic_energy": "O 80%, Ti 19%", "motion": "stretches Ti–O"}, {"frequency_cm-1": 576, "symmetry": "E (⊥ c)", "relative_intensity": 1, "raman_active": true, "kinetic_energy": "O 73%, Ti 25%", "motion": "stretches Ti–O"}, {"frequency_cm-1": 580, "symmetry": "A1 (∥ c)", "relative_intensity": 5, "raman_active": true, "kinetic_energy": "O 65%, Ti 34%", "motion": "stretches Ti–O"}, {"frequency_cm-1": 580, "symmetry": "B1", "relative_intensity": null, "raman_active": true, "kinetic_energy": "O 61%, Ti 38%"}, {"frequency_cm-1": 717, "symmetry": "E (⊥ c)", "relative_intensity": 0, "raman_active": true, "kinetic_energy": "O 97%", "motion": "stretches Ti–O"}, {"frequency_cm-1": 757, "symmetry": "B1", "relative_intensity": null, "raman_active": true, "kinetic_energy": "O 87%", "motion": "stretches Ti–O"}, {"frequency_cm-1": 759, "symmetry": "B2", "relative_intensity": null, "raman_active": true, "kinetic_energy": "O 100%", "motion": "stretches Ti–O"}, {"frequency_cm-1": 772, "symmetry": "E (⊥ c)", "relative_intensity": 0, "raman_active": true, "kinetic_energy": "O 97%", "motion": "stretches Ti–O"}, {"frequency_cm-1": 791, "symmetry": "A2", "relative_intensity": null, "raman_active": false, "kinetic_energy": "O 99%", "motion": "stretches Ti–O"}]}, "ground_state": {"method": "r²SCAN+U", "program": "dft", "energy_above_hull_meV_per_atom": 14, "magnetic_order": "antiferromagnetic"}, "notes_on_the_results": {"notes": ["The Born charges, as means over directions and each element's atoms, are 2.44 for Ca, 2.44 for Mn, 6.24 for Ti and −2.89 for O. A line's dipole needn't follow from the mean Born charges, since their principal values run from −5.37 to −1.66 for O."]}, "run_times": {"this_property": ["r²SCAN+U finite-difference Γ-point phonons with their ground state (40 atoms, 36 k-points, spin-polarised): 29 min on 16 vCPUs (AMD EPYC).", "r²SCAN+U single point with Berry-phase polarisation, 41 runs (40 atoms, 4×4×4 k-mesh, spin-polarised): 42 to 81 s each on 16 vCPUs, summing to 44 min.", "HSE06 single point (40 atoms, 3×3×3 k-mesh, spin-polarised): 2.2 min on 16 vCPUs (AMD EPYC).", "HSE06 DFPT permittivity and Born charges with their ground state (40 atoms, 3×3×3 k-mesh, further k-points of its own for the field's response, spin-polarised): 19 min on 32 vCPUs (AMD EPYC).", "Together these used 30 vCPU-hours."]}}